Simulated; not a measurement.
{"formula": "PuRhGa", "space_group": "P-62m", "property": "magnetic ground state among collinear orders", "method": {"name": "r²SCAN", "program": "dft", "known_error": "On compounds of Ce, Yb and the actinides in our tests, it told rightly whether a magnet has a net moment or is an antiferromagnet in 29 of 41, and gave moments to 30 of 43 that have no magnetic order."}, "notes": ["The moments are spins alone, and a site's is that within a sphere whose radius is about 0.4 of its atom's shortest bond.", "The values with spin–orbit coupling rest on a further run, with no atom moved and the spins started along c. All the others leave it out.", "A partly filled 5f shell has several states in r²SCAN, and a calculation can end in one that is up to 0.1 eV per atom above the lowest, with another gap and another ranking of the magnetic orders. In our tests, r²SCAN's volumes for metals with moments on plutonium ran from 6% too small to 10% too large.", "The moments on plutonium are the spins alone, without the orbital moment, which opposes the spin and is usually as large or larger. The real moments on plutonium, and their order, may be quite different, and in many such metals they vanish. With five 5f electrons plutonium's real moment is about 1 μB at most, and with six it is zero, so a larger spin here doesn't mean a larger real moment.", "The fillings of the 5f orbitals in these states weren't compared, so some of the difference between them may not be a coupling of the spins.", "DFT can miss strong correlation in the 5f bands of plutonium, so the real states at the Fermi level may be quite different.", "r²SCAN can give a metal moments that are too large, or that the real one lacks, and can choose the wrong order."], "caution": "Some of these results are doubtful; see the notes after them.", "values": {"magnetic_order": "antiferromagnetic", "kind_of_order_is_decided_in_this_method": true, "net_moment_μB_per_formula_unit": 0.0, "site_moments_μB": {"Pu": [4.71, -4.71]}, "with_spin_orbit": {"sizes_of_spin_moments_μB": {"Pu": 4.43}}, "without_it_on_the_same_k_points": {"sizes_of_spin_moments_μB": {"Pu": 4.7}}, "list_of_orders_from_another_structure_or_filling": [{"order": "the ground state's order (spins opposed in 2/3 of the Pu–Pu pairs at 3.71 Å, all at 3.92 Å, 2/3 at 5.17 Å and none at 7.14 Å)", "energy_meV_per_magnetic_atom": -36}, {"order": "spins opposed in 2/3 of the Pu–Pu pairs at 3.71 Å, all at 3.92 Å, none at 5.17 Å and 2/3 at 7.14 Å", "energy_meV_per_magnetic_atom": -25}, {"order": "spins opposed in 2/3 of the Pu–Pu pairs at 3.71 Å, all at 3.92 Å, 2/3 at 5.17 Å and 2/3 at 7.14 Å", "energy_meV_per_magnetic_atom": -23}, {"order": "spins opposed in 2/3 of the Pu–Pu pairs at 3.71 Å, none at 3.92 Å, none at 5.17 Å and 2/3 at 7.14 Å", "energy_meV_per_magnetic_atom": -0.4}, {"order": "parallel spins", "energy_meV_per_magnetic_atom": 0}]}, "structure": {"cell": {"a": 7.072, "c": 3.955}, "sites": [["Pu", "3f", 0.4223, 0, 0], ["Rh", "1a", 0, 0, 0], ["Rh", "2d", "1/3", "2/3", 0.5], ["Ga", "3g", 0.759, 0, 0.5]], "relaxed_in": "r²SCAN", "starting_structure": "a calculated one from the Materials Project"}, "ground_state": {"method": "r²SCAN", "program": "dft", "energy_above_hull_meV_per_atom": 0}, "notes_on_the_results": {"notes": ["By their coarse meshes of k-points, the list's energies can be several meV off.", "The runs in the list of orders had another structure, spin state or filling of the orbitals than the ground state, so their energies don't measure the coupling of its spins.", "Spins are opposed in 2/3 of the Pu–Pu pairs at 3.66 Å and in all at 3.96 Å.", "This is the lowest state found from nine collinear starts. The list's distances and energies, per Pu, are from rougher runs with fewer k-points, on the structure to which parallel spins first relaxed. With the two compared states relaxed and with the full k-points, this state lies 25 meV per Pu below parallel spins. The list leaves out further states, from +1.2 up.", "Parallel spins gain 27 meV per Pu by a distortion that changes the crystal's symmetry, to which an opposed order led, and the comparison allows for that. Much of that gain may come from another filling of the f orbitals, and not from the atoms' moves.", "In its magnetic order, a distortion shifts atoms by up to 0.06 Å, which is averaged out in the structure that is given."]}}